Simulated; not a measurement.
{"formula": "(CH6N3)(BF4)", "space_group": "R3m", "property": "electric field gradients and quadrupole couplings", "method": {"name": "r²SCAN+rVV10", "program": "dft", "known_error": "In our tests on 74 crystals, 83 quadrupole couplings of various elements lay typically 10% from the measured ones, and within 25% four times in five, though small ones can be far off."}, "notes": ["The gradients are for atoms at rest. Vzz is the tensor's principal value of largest size. A coupling is the size of eQVzz/h, for the isotope's tabulated quadrupole moment Q (Stone, IAEA, INDC(NDS)-0833, 2021). A site's number counts its element's sites in the structure's order.", "Our tests had no ²H, and no ¹⁴N in a molecule. Where water or a CH₃, NH₃ or NH₄ group turns, a measured coupling is an average, and can be far smaller.", "The remaining notes are on the crystal's structure and ground state.", "In a crystal of molecules, the gap in r²SCAN+rVV10 was typically 35 to 45% narrower than by G₀W₀ in our tests."], "structure": {"cell": {"a": 7.356, "c": 8.255}, "sites": [["C", "3a", 0, 0, 0], ["H", "18c", 0.0275, 0.2903, 1.0033], ["B", "3a", 0, 0, 0.5863], ["N", "9b", 0.1044, 0.8956, 0.9992], ["F", "3a", 0, 0, 0.4185], ["F", "9b", 0.2297, 0.7703, 0.3123]], "relaxed_in": "r²SCAN+rVV10", "starting_structure": "a measured one from the Crystallography Open Database"}, "values": {"sites": {"C": {"Vzz_1e21_V_per_m2": 2.69, "asymmetry": 0.0}, "H": {"Vzz_1e21_V_per_m2": 3.48, "asymmetry": 0.19, "isotope": "2H", "quadrupole_coupling_size_MHz": 0.24, "highest_NQR_line_MHz": 0.192}, "B": {"Vzz_1e21_V_per_m2": -0.26, "asymmetry": 0.0, "Vzz_axis": "along c (towards a neighbouring F)", "isotope": "11B", "quadrupole_coupling_size_MHz": 0.259, "highest_NQR_line_MHz": 0.129}, "N": {"Vzz_1e21_V_per_m2": -8.63, "asymmetry": 0.32, "isotope": "14N", "quadrupole_coupling_size_MHz": 4.27, "highest_NQR_line_MHz": 3.54}, "F1": {"Vzz_1e21_V_per_m2": 14.5, "asymmetry": 0.0}, "F2": {"Vzz_1e21_V_per_m2": 14.0, "asymmetry": 0.23}}}, "ground_state": {"method": "r²SCAN+rVV10", "program": "dft", "energy_above_hull_meV_per_atom": 8, "magnetic_order": "none"}, "notes_on_the_results": {"notes": ["By Löwdin's projections, B's p orbital along the axis of Vzz holds 0.52 electrons, and the two across it 0.51 each on average. These counts move charge from anions to cations, so they compare only between sites with like neighbours, and to about 0.03 electron. In our tests an imbalance of under 0.2 electron followed the gradient poorly.", "The remaining notes are on the crystal's structure and ground state.", "Its volume ends 12% smaller and its cell's c ends 9% shorter than in the measured structure from which it began. The calculation leaves out thermal and zero-point expansion."]}, "run_times": {"this_property": ["r²SCAN+rVV10 single point with electric field gradients (15 atoms, 275 k-points): 11 s on 4 vCPUs (AMD EPYC).", "r²SCAN+rVV10 single point (15 atoms, 275 k-points): 14 s on 4 vCPUs (AMD EPYC).", "Together these used 1.7 vCPU-minutes."]}}